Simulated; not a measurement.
{"formula": "Zn3Se2S", "space_group": "Cc", "property": "point defect", "of": {"defect": "Gd on Zn's site", "site": ["Zn", "4a", 0, 0.0775, 0]}, "method": {"name": "r²SCAN supercell at one k-point, searched from several starting structures in PBEsol, corrected for its size, and set against HSE06's band edges, with the 4f electrons of Gd held in the core, as many as Gd³⁺ has, but put in the valence for a final correction to the energy", "program": "VASP 6.6.1, with our DFT code for the band edges and the permittivity, and pydefect 0.10.1 for the correction", "known_error": "This sort of defect wasn't checked systematically, but donors' levels deeper than 0.1 eV were 0.4 eV from measured ones on average, and anion vacancies' 0.6 eV; any level at which the 4f shell of Gd gains or loses an electron is missing, and so is any charge that needs one; formation energies were 0.5 eV off for Schottky and Frenkel pairs, nearly all in halides, and a like calculation of neutral oxygen vacancies was 0.8 eV off. The correction for Gd's 4f electrons hasn't been checked against measurement."}, "notes": ["Charges from +1 to −1 were calculated, in a supercell of 48 atoms whose images lie 10.4 Å apart. There, at one mean-value k-point, away from Γ, VASP relaxed 15 defect structures with PBEsol, and then, with r²SCAN, the best at each charge that the defect held. A relaxation stops, often at its first step in the second functional, once it is predicted to gain under 4 meV more in the first or 8 meV in the second, and that gain is counted. One that runs out of steps may have up to 50 meV left. The size correction (after Kumagai and Oba) uses a static permittivity of 9.2. Of three sites it is on the one that is lowest at a charge of +1, by 0.15 and 0.20 eV in PBEsol. Its other charges were started only there, and on another site its levels may differ.", "The remaining notes are on the crystal's structure and ground state.", "The gap in r²SCAN is typically 20 to 30% too narrow, by our tests."], "caution": "Some of these results are doubtful; see the notes after them.", "structure": {"cell": {"a": 6.825, "b": 11.823, "c": 6.822, "beta": 109.44}, "sites": [["Zn", "4a", 0, 0.0775, 0], ["Zn", "4a", 0.0034, 0.2432, 0.513], ["Zn", "4a", 0.0186, 0.4165, 0.0135], ["Se", "4a", 0.3817, 0.084, 0.1335], ["Se", "4a", 0.3826, 0.2521, 0.6334], ["S", "4a", 0.3823, 0.4187, 0.1342]], "relaxed_in": "r²SCAN", "starting_structure": "a calculated one from the Alexandria database"}, "values": {"host_band_gap_eV": 2.67, "stable_charges": [1, 0], "transition_levels": [{"charges": "+1/0", "above_valence_band_eV": 2.65, "below_conduction_band_eV": 0.03, "kind": "shallow donor"}], "formation_energy_with_fermi_level_at_valence_band_top_eV": {"+1": -0.06, "0": 2.59, "-1": null}, "formation_energy_with_fermi_level_in_mid_gap_eV": 1.28, "growth_for_these_energies": {"favours_the_defect": "most", "chemical_potentials_from_elements_at_0_K_eV": {"Gd": -2.94, "Zn": 0.0}, "in_equilibrium_with": ["the phases into which the crystal would decompose, in its place", "elemental Zn", "solid ZnS from the Materials Project", "solid Gd₂S₃ from the Materials Project"]}}, "ground_state": {"method": "r²SCAN", "program": "our DFT code", "energy_above_hull_meV_per_atom": 5, "magnetic_order": "none"}, "notes_on_the_results": {"notes": ["Aligned by the mean electrostatic potential, HSE06's valence-band top lies 0.36 eV below r²SCAN's, and its conduction-band bottom 0.21 eV above r²SCAN's, whose gap is 2.10 eV with the supercell's settings. Unless it is said below, a deep level stays put while those edges move, so its depth changes by that edge's shift.", "The level (+1/0) is shallow: no deeper state of its electron was found by a search that began in PBEsol, and a hydrogen-like model with a calculated band mass of 0.16 free-electron masses binds it by roughly 0.025 eV. No negative state was found to be stable in the gap (though the crossing (+1/−1) lies only 0.27 eV inside the conduction band).", "At a charge of +1, it has 2 S at 2.60 Å and 2 Se at 2.72 Å, where Zn had 2 S at 2.35 Å and 2 Se at 2.46 Å.", "At a charge of −1 it or the atoms near it can rearrange, but the best such structure that was found misses being stable by 0.56 eV where it comes nearest: it has 2 S at 2.62 to 2.73 Å, 2 Se at 2.71 to 2.75 Å and 2 Zn at 2.96 to 3.18 Å, where Zn had 2 S at 2.35 Å and 2 Se at 2.46 Å, and 2 Zn atoms have moved 0.7 to 1.0 Å towards the defect's site.", "These energies put the crystal 5 meV per atom above its competing phases of other formulas, which is within the functional's error, so it is taken as level with them, which narrows the chemical potentials' range or fixes them.", "The 4f electrons of Gd are held in the core, so any band edge, level or trapping that they would bring is left out. But the competing phases have those electrons in the valence. So VASP repeated the finished supercell that way at a charge of +1, with the atoms held and seven more unpaired electrons, and likewise the ferromagnetic metal. That moved the formation energy by +0.21 eV at +1, which the energies here include. The change at +1 is taken to hold at a charge of 0 too, where Gd's own state is much the same. The change wasn't calculated at a charge of −1, where Gd's share of the defect's electrons, or of their spin, may differ. An energy or a crossing that is quoted there borrows another charge's change. That matters most where Gd has an unpaired electron, which may gain a few tenths of an eV by aligning with the 4f spin. Each charge's spin and structure were chosen with the 4f electrons still in the core.", "With the Fermi level at the valence-band top, the formation energy is roughly 5.82 eV at a charge of −1. By these runs that charge is never stable, and in a larger cell the defect may not keep it.", "With the Fermi level less than 0.06 eV above the valence-band top its energy is below zero, so it would form until it had pushed the Fermi level back.", "Only the nearest neighbours are listed, so longer bonds may be left out. HSE06 often makes so wide a gap too narrow, by a few tenths of an eV or, in the widest, by over 2 eV, so levels may lie further from one edge or both than is given, and one just inside the true gap may be missed. The edges' error also passes into the formation energies of charged states, and of those with a shallow or localised carrier."]}, "run_times": {"this_property": ["Our DFT code, r²SCAN single point (12 atoms, 36 k-points): 8 s on 4 vCPUs (AMD EPYC 9R45).", "Our DFT code, HSE06 single point with band energies (12 atoms, 36 k-points, bands at 1 k-point): 87 s on 16 vCPUs (AMD EPYC).", "Our DFT code, r²SCAN single point with band energies (12 atoms, 80 k-points, bands at 4 k-points): 19 s on 4 vCPUs (Intel Xeon).", "Our DFT code, r²SCAN DFPT Γ-point phonons, permittivity and Born charges with their ground state (12 atoms, 4×4×4 k-mesh, 6×6×6 k-mesh for the density and further k-points of its own for the field's response): 2.6 min on 16 vCPUs (AMD EPYC).", "pydefect, finite-size charge corrections, 18 runs: 2 to 3 s each on 4 vCPUs, summing to 43 s.", "Its runs, timed or not, include those on the perfect crystal, and any on an element, but not those behind its hull of competing phases."]}}